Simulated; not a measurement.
{"formula": "LaBi3V4O16", "space_group": "C222", "property": "spin–orbit splittings at the band edges", "method": {"name": "r²SCAN with spin–orbit coupling", "program": "dft", "known_error": "In our tests on 11 semiconductors with no atom heavier than tellurium, r²SCAN's split-off energies were typically 5% under the measured ones (in Carrier and Wei, arXiv:cond-mat/0403409), while its gaps are usually too narrow, and its spin splittings have had only one test against measurement (Sakano et al., arXiv:1205.3005)."}, "notes": ["The bands, and so the gap, were made self-consistent with spin–orbit coupling, with no atom moved.", "Coordinates of k are in the reciprocal axes of the conventional cell.", "The remaining notes are on the crystal's structure and ground state.", "With spin–orbit coupling a gap in r²SCAN is usually too narrow, so it needn't be nearer the real one than the gap without."], "structure": {"cell": {"a": 6.47, "b": 10.374, "c": 10.4}, "sites": [["La", "2a", 0, 0, 0], ["Bi", "2c", 0.5, 0, 0.5], ["Bi", "4k", 0.25, 0.25, 0.253], ["V", "2b", 0, 0.5, 0], ["V", "2d", 0, 0, 0.5], ["V", "4k", 0.25, 0.25, 0.7449], ["O", "8l", 0.0803, 0.3406, 0.6559], ["O", "8l", 0.0806, 0.1613, 0.8346], ["O", "8l", 0.1663, 0.4093, 0.0904], ["O", "8l", 0.1682, 0.0903, 0.4099]], "relaxed_in": "r²SCAN", "starting_structure": "a guess, made by putting other elements into another crystal's structure, and relaxing or resizing it with learned potentials"}, "values": {"r²SCAN_gap_without_the_coupling_eV": 3.08, "r²SCAN_gap_with_the_coupling_eV": 2.87, "valence_top_at": "near k = (0.62, 0, 0.5)", "conduction_bottom_at": "near k = (0.61, 0.01, 0.18)", "valence_spin_splitting_meV": 3, "conduction_spin_splitting_meV": 38}, "ground_state": {"method": "r²SCAN", "program": "dft", "energy_above_hull_meV_per_atom": 3, "magnetic_order": "none"}, "notes_on_the_results": {"notes": ["Without the coupling, neither edge is a threefold level that lies clear of the other bands, so no split-off energy is given.", "Spins at the valence edge: the band's two branches lie 2.9 meV apart. The edge is a valley away from the k-points at which time reversal makes them meet, so it has no linear coefficient.", "Spins at the conduction edge: the band's two branches lie 38 meV apart. The edge is a valley away from the k-points at which time reversal makes them meet, so it has no linear coefficient. Of such points the band comes nearest to the edge at the zone-boundary point k = (0.5, 0.5, 0), 43 meV higher, near which its branches part by 2αk, with α of 0.33 eV Å roughly along [1 0 0] and next to nothing across it.", "The remaining notes are on the crystal's structure and ground state.", "Without spin–orbit coupling, a wide gap in r²SCAN of an oxide of Bi is typically within about 10% of the measured edge of absorption."]}, "run_times": {"this_property": ["r²SCAN+SOC single point with band energies (24 atoms, 32 k-points, with a search for the band edges over many further k-points): 87 s on 16 vCPUs (AMD EPYC)."]}}